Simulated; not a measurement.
{"material": "Mg", "structure_type": "space group P6_3/mmc", "space_group": "P6_3/mmc (194)", "method": "Plane-wave PAW DFT, on a perfect, fully ordered crystal. r²SCAN, PBEsol and RPBE each relaxed it at 0 K within its space group, and searched its primitive cell for a lower electronic or magnetic state. Each keeps its own lattice. The main method is r²SCAN, whose lattice and moments any further method takes, with no such search. Spin–orbit coupling is left out unless it's named. Each film or square line is a flawless single crystal at 295 K, with the bulk's bands, and with walls that are assumed to scatter every electron diffusely. Grain boundaries, liners, surface states and confinement are left out, so the narrowest widths only show that model's limit. It's solved in the relaxation-time approximation, in which each state takes the transport time of the nearest patch of the Fermi surface in the bulk's full Boltzmann solution for scattering by phonons. A mean is over 192 evenly spread orientations, as for long grains in series.", "lab_check": "This model passed its lab check on elemental metals' films. With diffuse faces the main method differed from 16 measured rises in resistivity of thin single-crystal films, of 6 elemental metals and nearly all from one laboratory, by 39% on average (12 too low), where our limit for passing is 50%, and gave about half of the one magnet's. It differed from 12 less certain values by a factor of 1.5 on average. An earlier study of this model missed a stricter limit on more films. Lines are unchecked. No compound has a firm check.", "conventional_cell_by_method": {"r²SCAN": {"a_A": 3.1799, "c_A": 5.1563}, "PBEsol": {"a_A": 3.1754, "c_A": 5.1572}, "RPBE": {"a_A": 3.2295, "c_A": 5.2454}}, "primitive_cell_in_r²SCAN": {"vectors_A": [[3.1799, 0.0, 0.0], [-1.59, 2.7539, 0.0], [0.0, 0.0, 5.1563]], "fractional_sites": [["Mg", 0.3333, 0.6667, 0.25], ["Mg", 0.6667, 0.3333, 0.75]]}, "largest_difference_from_a_fuller_solution_on_the_Cartesian_axes_at_5_to_20_nm_percent": {"r²SCAN": 3.0, "PBEsol": 3.5, "RPBE": 3.4}, "widths_nm": [2, 3, 4, 5, 7, 10, 15, 20, 30, 50], "mean_resistivity_uohm_cm": {"r²SCAN": {"bulk": 4.06, "film": [23.8, 18.1, 15.1, 13.2, 10.9, 8.99, 7.44, 6.62, 5.77, 5.06], "line": [54.2, 37.8, 29.6, 24.6, 18.8, 14.4, 11.0, 9.22, 7.45, 6.03]}, "PBEsol": {"bulk": 3.74, "film": [21.4, 16.3, 13.6, 11.9, 9.82, 8.15, 6.76, 6.02, 5.26, 4.62], "line": [48.7, 34.0, 26.6, 22.1, 16.9, 13.0, 9.92, 8.35, 6.76, 5.49]}, "RPBE": {"bulk": 4.06, "film": [22.4, 17.1, 14.3, 12.5, 10.3, 8.61, 7.17, 6.41, 5.62, 4.97], "line": [50.3, 35.2, 27.5, 22.9, 17.6, 13.6, 10.4, 8.79, 7.16, 5.85]}}, "least_and_most_of_the_orientations_tried_in_r²SCAN_uohm_cm": {"film": {"5 nm": [9.9, 16.0], "10 nm": [7.22, 10.4], "20 nm": [5.49, 7.3]}, "line": {"5 nm": [19.2, 27.3], "10 nm": [11.4, 15.7], "20 nm": [7.46, 9.81]}}, "by_top_face_in_r²SCAN_uohm_cm": {"(0001), with the current along [11-20]": {"film": {"5 nm": 9.9, "10 nm": 7.59, "20 nm": 6.14}, "line": {"5 nm": 20.5, "10 nm": 12.7, "20 nm": 8.64}}, "(0001), with the current at right angles to [11-20]": {"film": {"5 nm": 9.9, "10 nm": 7.59, "20 nm": 6.14}, "line": {"5 nm": 25.4, "10 nm": 14.9, "20 nm": 9.48}}, "(10-10), with the current along [-12-10]": {"film": {"5 nm": 11.8, "10 nm": 8.59, "20 nm": 6.62}, "line": {"5 nm": 20.5, "10 nm": 12.7, "20 nm": 8.64}}, "(10-10), with the current at right angles to [-12-10]": {"film": {"5 nm": 10.2, "10 nm": 7.22, "20 nm": 5.49}, "line": {"5 nm": 19.2, "10 nm": 11.4, "20 nm": 7.46}}, "(11-20), with the current along [0001]": {"film": {"5 nm": 10.7, "10 nm": 7.4, "20 nm": 5.54}, "line": {"5 nm": 19.2, "10 nm": 11.4, "20 nm": 7.46}}, "(11-20), with the current at right angles to [0001]": {"film": {"5 nm": 14.4, "10 nm": 9.77, "20 nm": 7.13}, "line": {"5 nm": 25.4, "10 nm": 14.9, "20 nm": 9.48}}, "(10-11), with the current along [-12-10]": {"film": {"5 nm": 12.5, "10 nm": 8.79, "20 nm": 6.68}, "line": {"5 nm": 20.7, "10 nm": 12.8, "20 nm": 8.73}}, "(10-11), with the current at right angles to [-12-10]": {"film": {"5 nm": 12.4, "10 nm": 8.5, "20 nm": 6.27}, "line": {"5 nm": 22.5, "10 nm": 13.2, "20 nm": 8.43}}}, "mean_resistivity_of_a_10_nm_line": {"range_across_methods_as_percent_of_their_mean": 10.0, "over_copper's_in_the_same_functional": {"r²SCAN": 1.78, "PBEsol": 1.62, "RPBE": 1.57}}, "mean_resistivity_of_a_5_nm_line": {"range_across_methods_as_percent_of_their_mean": 11.0, "over_copper's_in_the_same_functional": {"r²SCAN": 1.69, "PBEsol": 1.54, "RPBE": 1.49}}, "run_times": ["r²SCAN relaxation of the crystal, with a search for lower electronic states, in the DFT code (2 atoms): 98 s on 16 vCPUs (Intel Xeon).", "PBEsol relaxation of the crystal, with a search for lower electronic states, in the DFT code (2 atoms): 29 s on 32 vCPUs (Intel Xeon).", "RPBE relaxation of the crystal, with a search for lower electronic states, in the DFT code (2 atoms): 64 s on 32 vCPUs (Intel Xeon).", "r²SCAN phonons and phonon-limited resistivity, in the DFT code (2 atoms): 244 s on 32 vCPUs (AMD EPYC 9755).", "PBEsol phonons and phonon-limited resistivity, in the DFT code (2 atoms): 135 s on 32 vCPUs (AMD EPYC).", "RPBE phonons and phonon-limited resistivity, in the DFT code (2 atoms): 165 s on 32 vCPUs (AMD EPYC 9755)."]}